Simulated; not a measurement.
{"formula": "TeSe2", "space_group": "P2_1", "property": "quasiparticle band gap", "method": {"name": "G₀W₀ from r²SCAN, without phonons or spin–orbit coupling, but for the values that name the coupling", "program": "dft", "known_error": "In our tests on 16 semiconductors with heavy atoms, none an oxide, G₀W₀ from r²SCAN missed the measured band gap by 0.2 eV on average without spin–orbit coupling, and by 0.13 with it."}, "notes": ["For the gap with spin–orbit coupling, each band edge is moved as the coupling moves it in r²SCAN.", "The DFT code gives the quasiparticle levels, and our own scripts extrapolate them in plane waves and k-points and interpolate them onto a denser mesh of k-points.", "Coordinates of k are in the reciprocal axes of the conventional cell."], "structure": {"cell": {"a": 5.245, "b": 4.15, "c": 8.799, "beta": 102.66}, "sites": [["Te", "2a", 0.0989, 0, 0.2296], ["Se", "2a", 0.2839, 0.8975, 0.8781], ["Se", "2a", 0.489, 0.391, 0.331]], "relaxed_in": "r²SCAN+rVV10", "starting_structure": "a calculated one from the Alexandria database"}, "values": {"band_gap_eV": 1.4, "gap_type": "indirect", "valence_top_at": "near k = (0.4, 0.33, 0.35)", "conduction_bottom_at": "near k = (0.29, 0, −0.5)", "least_direct_gap_eV": 1.69, "least_direct_gap_at": "near k = (0.45, 0.33, 0.3)", "numerical_error_eV": 0.07, "quasiparticle_weight_at_valence_top": 0.75, "quasiparticle_weight_at_conduction_bottom": 0.76, "gap_between_the_same_states_in_r²SCAN_eV": 0.95, "gap_between_the_same_states_with_bare_exchange_eV": 5.8, "band_gap_with_spin_orbit_eV": 1.32, "least_direct_gap_with_spin_orbit_eV": 1.6}, "ground_state": {"method": "r²SCAN+rVV10", "program": "dft", "energy_above_hull_meV_per_atom": 28, "band_gap_eV": 0.93, "band_gap_with_spin_orbit_eV": 0.85, "magnetic_order": "none"}, "notes_on_the_results": {"notes": ["G₀W₀ starts from r²SCAN without rVV10, whose gap on this structure is 0.95 eV.", "On 64 k-points, with the screening and the empty bands cut off at 100 eV, G₀W₀'s gap is an unconverged 1.35 eV. Extrapolating the mesh, from 32 and 64 points, changes that by −0.03 eV. Extrapolating the basis, by runs with harder PAW files and cutoffs of up to 260 eV on a coarser mesh, and by a remainder that is fitted to higher cutoffs in small cells, changes it by +0.08 eV. An edge lies between the mesh's points, where the correction is interpolated. The numerical error is about ±0.07 eV, mostly from the basis.", "The remaining notes are on the crystal's structure and ground state.", "The crystal lies 28 meV per atom above another structure of this formula, one from the Materials Project in space group C2."]}, "run_times": {"this_property": ["G₀W₀@r²SCAN quasiparticle energies with their ground state, 4 runs (6 atoms): from 14 s (4 k-points, 472 bands, 100 eV screening cutoff) to 71 s (32 k-points, 472 bands, 100 eV screening cutoff) on 4 vCPUs (Intel Xeon), summing to 2.6 min.", "G₀W₀@r²SCAN quasiparticle energies with their ground state, 2 runs (6 atoms): 21 s (64 k-points, 472 bands, 100 eV screening cutoff) and 39 s (4 k-points, 1,827 bands, 260 eV screening cutoff) on 16 vCPUs.", "r²SCAN+rVV10 single point with band energies, 2 runs (6 atoms, 48 k-points): 7 s (bands at 5 k-points) and 13 s (bands at 22 k-points) on 4 vCPUs (Intel Xeon).", "r²SCAN single point, 2 runs (6 atoms): 9 s (48 k-points) and 20 s (210 k-points) on 4 vCPUs (AMD EPYC).", "r²SCAN single point with band energies, 4 runs (6 atoms, 48 k-points): from 12 s (bands at 44 k-points) to 26 s (bands at 122 k-points) on 4 vCPUs (AMD EPYC), summing to 75 s.", "r²SCAN+SOC single point with band energies (6 atoms, 48 k-points, with a search for the band edges over many further k-points): 17 s on 16 vCPUs (Intel Xeon).", "r²SCAN single point with band energies (6 atoms, 48 k-points, bands at 5 k-points): 16 s on 4 vCPUs (Intel Xeon).", "Together these used 40 vCPU-minutes."]}}